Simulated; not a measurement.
{"formula": "Fe3CrSb2(PO4)6", "space_group": "R3", "property": "band gap", "method": {"name": "HSE06, without phonons or spin–orbit coupling, but for the values that name the coupling", "program": "dft", "known_error": "In our tests on 44 magnetic insulators of 3d metals, HSE06 missed the measured gap, mostly an edge of absorption, by 0.7 eV on average, and was usually too wide."}, "notes": ["The least direct gap is taken within one spin.", "HSE06's band edges were sought on its k-mesh, at points where the ground state's bands lie at or near their edges, and where its own levels pointed to a narrower gap. So a place that symmetry doesn't fix is usually taken from those bands, and is only rough.", "Excitations within a partly filled d shell can absorb light far below this gap.", "That is with the moments along c, and is only an estimate, since a magnet's band edges may be other states in the two methods.", "Coordinates of k are in the reciprocal axes of the conventional cell.", "The remaining notes are on the crystal's structure and ground state.", "r²SCAN+U can choose the wrong magnetic order, or give one to a crystal that really has none."], "caution": "The crystal's structure or ground state is in some doubt; see the notes after the results.", "structure": {"cell": {"a": 8.57, "c": 22.176}, "sites": [["Fe", "3a", 0, 0, 0], ["Fe", "3a", 0, 0, 0.1973], ["Fe", "3a", 0, 0, 0.4995], ["Cr", "3a", 0, 0, 0.6984], ["Sb", "3a", 0, 0, 0.3611], ["Sb", "3a", 0, 0, 0.8624], ["P", "9b", 0.0414, 0.6676, 0.7594], ["P", "9b", 0.0436, 0.3768, 0.2603], ["O", "9b", 0.0264, 0.2101, 0.5357], ["O", "9b", 0.0277, 0.8161, 0.0353], ["O", "9b", 0.0149, 0.1872, 0.2569], ["O", "9b", 0.0161, 0.8305, 0.756], ["O", "9b", 0.1396, 0.6742, 0.8167], ["O", "9b", 0.1423, 0.4677, 0.3175], ["O", "9b", 0.1768, 0.4846, 0.5952], ["O", "9b", 0.1741, 0.6869, 0.0945]], "relaxed_in": "r²SCAN+U (U = 2.5 eV on Fe and 1 eV on Cr)", "starting_structure": "a calculated one from the Materials Project"}, "values": {"band_gap_eV": 3.52, "gap_type": "between opposite spins", "valence_top_at": "near k = (0.29, 0.14, 1.24)", "conduction_bottom_at": "zone-boundary point k = (0, 0, 1.5)", "least_direct_gap_eV": 3.56, "least_direct_gap_at": "near k = (0.29, 0.14, 1.24)", "band_gap_with_spin_orbit_eV": 3.52, "sizes_of_the_largest_moments_within_atomic_spheres_μB": {"Fe": 4.14, "Cr": 2.46, "O": 0.1}}, "ground_state": {"method": "r²SCAN+U", "program": "dft", "energy_above_hull_meV_per_atom": 41, "band_gap_eV": 2.28, "band_gap_with_spin_orbit_eV": 2.28, "magnetic_order": "ferrimagnetic", "kind_of_order_is_decided_in_this_method": false}, "notes_on_the_results": {"notes": ["The valence top is in the minority spin, and the conduction bottom in the other.", "Spin–orbit coupling doesn't change the gap in r²SCAN+U on this structure, and so is taken not to change HSE06's.", "The remaining notes are on the crystal's structure and ground state.", "The magnetic order is undecided, since the lowest states are too close to rank with confidence."]}, "run_times": {"this_property": ["HSE06 single point with band energies (36 atoms, 16 k-points, bands at 3 k-points, spin-polarised): 2.4 min on 16 vCPUs (AMD EPYC)."]}}